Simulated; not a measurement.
{"formula": "TaVO4", "space_group": "C2/m", "property": "infrared spectrum", "method": {"name": "r²SCAN+U (U = 1 eV on V), from the harmonic vibrations at Γ and the Born charges, with those charges from Berry phases, and with the electronic permittivity in HSE06", "program": "dft", "known_error": "In our tests of r²SCAN on 200 measured infrared and Raman lines of 41 crystals, half of the frequencies were within 1.6% and nine in ten within 7%, soft ones worst, but no intensity was compared with a measurement; none of those tests was on a magnet."}, "notes": ["In our tests HSE06's electronic permittivity was 5% below the measured one in MnO, and 7 to 25% below PBEsol+U's in four oxides.", "By symmetry, the optical modes are 12Ag + 6Bg, seen in Raman spectra alone; and 5Au + 10Bu, seen in infrared spectra alone.", "Only a few kinds of bond are examined in naming a mode's motion, so it may also stretch others.", "The magnetic order has less symmetry than the atoms, and the modes are averaged over its domains, so any splitting that it causes is left out.", "The lines are at their harmonic, transverse frequencies. Stability away from Γ wasn't calculated. Intensities are areas, averaged over directions and for a mole of the formula as it's written. A relative one has the largest as 100, and is null where symmetry forbids the line. Brackets give the direction of the field that is absorbed. Only the main shares of the kinetic energy are given.", "The values leave out spin–orbit coupling.", "The remaining notes are on the crystal's structure and ground state.", "In our tests on oxides, the gap in r²SCAN with a U missed measured ones by 0.5 eV on average, and was about as often too wide as too narrow.", "r²SCAN+U can choose the wrong magnetic order, or give one to a crystal that really has none."], "caution": "The crystal's structure or ground state is in some doubt; see the notes after the results.", "structure": {"cell": {"a": 12.602, "b": 3.835, "c": 6.67, "beta": 107.69}, "sites": [["Ta", "4i", 0.1034, 0, 0.224], ["V", "4i", 0.1994, 0, 0.8089], ["O", "4i", 0.0541, 0, 0.8663], ["O", "4i", 0.1397, 0, 0.5094], ["O", "4i", 0.255, 0, 0.1427], ["O", "4i", 0.3657, 0, 0.7973]], "relaxed_in": "r²SCAN+U (U = 1 eV on V)", "starting_structure": "a calculated one from the Alexandria database"}, "values": {"infrared_active_lines": 15, "strongest_line_cm-1": 481, "its_intensity_km_per_mol": 2022, "total_intensity_km_per_mol": 8066, "highest_polar_longitudinal_frequency_cm-1": 993, "lines": [{"frequency_cm-1": 82, "symmetry": "Bg", "relative_intensity": null, "raman_active": true, "kinetic_energy": "Ta 92%"}, {"frequency_cm-1": 118, "symmetry": "Ag", "relative_intensity": null, "raman_active": true, "kinetic_energy": "Ta 82%"}, {"frequency_cm-1": 145, "symmetry": "Ag", "relative_intensity": null, "raman_active": true, "kinetic_energy": "Ta 58%, V 22%, O 19%"}, {"frequency_cm-1": 159, "symmetry": "Au (∥ b)", "relative_intensity": 4, "raman_active": false, "kinetic_energy": "V 52%, Ta 33%"}, {"frequency_cm-1": 190, "symmetry": "Ag", "relative_intensity": null, "raman_active": true, "kinetic_energy": "O 73%, Ta 16%"}, {"frequency_cm-1": 200, "symmetry": "Bg", "relative_intensity": null, "raman_active": true, "kinetic_energy": "O 51%, V 47%"}, {"frequency_cm-1": 227, "symmetry": "Bu (⊥ b)", "relative_intensity": 3, "raman_active": false, "kinetic_energy": "O 75%"}, {"frequency_cm-1": 251, "symmetry": "Bg", "relative_intensity": null, "raman_active": true, "kinetic_energy": "O 60%, V 37%"}, {"frequency_cm-1": 255, "symmetry": "Au (∥ b)", "relative_intensity": 11, "raman_active": false, "kinetic_energy": "O 89%"}, {"frequency_cm-1": 262, "symmetry": "Bg", "relative_intensity": null, "raman_active": true, "kinetic_energy": "O 92%"}, {"frequency_cm-1": 268, "symmetry": "Bu (⊥ b)", "relative_intensity": 19, "raman_active": false, "kinetic_energy": "O 82%, V 17%"}, {"frequency_cm-1": 276, "symmetry": "Ag", "relative_intensity": null, "raman_active": true, "kinetic_energy": "O 56%, V 37%"}, {"frequency_cm-1": 280, "symmetry": "Au (∥ b)", "relative_intensity": 11, "raman_active": false, "kinetic_energy": "O 92%"}, {"frequency_cm-1": 291, "symmetry": "Bu (⊥ b)", "relative_intensity": 0, "raman_active": false, "kinetic_energy": "V 41%, O 40%, Ta 18%"}, {"frequency_cm-1": 334, "symmetry": "Bu (⊥ b)", "relative_intensity": 14, "raman_active": false, "kinetic_energy": "O 43%, V 35%, Ta 21%"}, {"frequency_cm-1": 339, "symmetry": "Bu (⊥ b)", "relative_intensity": 5, "raman_active": false, "kinetic_energy": "O 71%, V 21%"}, {"frequency_cm-1": 355, "symmetry": "Ag", "relative_intensity": null, "raman_active": true, "kinetic_energy": "V 68%, O 25%", "motion": "stretches V–O"}, {"frequency_cm-1": 365, "symmetry": "Ag", "relative_intensity": null, "raman_active": true, "kinetic_energy": "O 51%, V 39%"}, {"frequency_cm-1": 387, "symmetry": "Bu (⊥ b)", "relative_intensity": 63, "raman_active": false, "kinetic_energy": "O 80%", "motion": "stretches V–O"}, {"frequency_cm-1": 405, "symmetry": "Ag", "relative_intensity": null, "raman_active": true, "kinetic_energy": "O 98%", "motion": "stretches V–O"}, {"frequency_cm-1": 414, "symmetry": "Ag", "relative_intensity": null, "raman_active": true, "kinetic_energy": "O 87%", "motion": "stretches V–O and Ta–O"}, {"frequency_cm-1": 440, "symmetry": "Bu (⊥ b)", "relative_intensity": 38, "raman_active": false, "kinetic_energy": "O 74%, V 22%", "motion": "stretches V–O"}, {"frequency_cm-1": 473, "symmetry": "Ag", "relative_intensity": null, "raman_active": true, "kinetic_energy": "O 97%", "motion": "stretches Ta–O"}, {"frequency_cm-1": 476, "symmetry": "Ag", "relative_intensity": null, "raman_active": true, "kinetic_energy": "O 90%"}, {"frequency_cm-1": 481, "symmetry": "Au (∥ b)", "relative_intensity": 100, "raman_active": false, "kinetic_energy": "O 85%", "motion": "stretches V–O"}, {"frequency_cm-1": 486, "symmetry": "Bu (⊥ b)", "relative_intensity": 10, "raman_active": false, "kinetic_energy": "O 96%", "motion": "stretches Ta–O"}, {"frequency_cm-1": 522, "symmetry": "Bg", "relative_intensity": null, "raman_active": true, "kinetic_energy": "O 92%", "motion": "stretches V–O"}, {"frequency_cm-1": 645, "symmetry": "Au (∥ b)", "relative_intensity": 25, "raman_active": false, "kinetic_energy": "O 98%", "motion": "stretches Ta–O"}, {"frequency_cm-1": 658, "symmetry": "Bg", "relative_intensity": null, "raman_active": true, "kinetic_energy": "O 99%", "motion": "stretches Ta–O"}, {"frequency_cm-1": 701, "symmetry": "Ag", "relative_intensity": null, "raman_active": true, "kinetic_energy": "O 95%", "motion": "stretches Ta–O and V–O"}, {"frequency_cm-1": 756, "symmetry": "Bu (⊥ b)", "relative_intensity": 45, "raman_active": false, "kinetic_energy": "O 97%", "motion": "stretches Ta–O and V–O"}, {"frequency_cm-1": 866, "symmetry": "Ag", "relative_intensity": null, "raman_active": true, "kinetic_energy": "O 97%", "motion": "stretches Ta–O and V–O"}, {"frequency_cm-1": 875, "symmetry": "Bu (⊥ b)", "relative_intensity": 50, "raman_active": false, "kinetic_energy": "O 97%", "motion": "stretches Ta–O and V–O"}]}, "ground_state": {"method": "r²SCAN+U", "program": "dft", "energy_above_hull_meV_per_atom": 19, "magnetic_order": "antiferromagnetic", "kind_of_order_is_decided_in_this_method": false}, "notes_on_the_results": {"notes": ["The Born charges, as means over directions and each element's atoms, are 6.24 for Ta, 3.99 for V and −2.56 for O. A line's dipole needn't follow from the mean Born charges, since their principal values run from −5.21 to −0.78 for O.", "The remaining notes are on the crystal's structure and ground state.", "The crystal lies 19 meV per atom above another structure of this formula, one from the Materials Project in space group I4_1md."]}, "run_times": {"this_property": ["r²SCAN+U finite-difference Γ-point phonons with their ground state (24 atoms, 48 k-points, spin-polarised): 52 min on 16 vCPUs (AMD EPYC).", "r²SCAN+U single point with Berry-phase polarisation, 37 runs (24 atoms, 100 k-points, spin-polarised): 1.7 to 3.9 min each on 16 vCPUs (AMD EPYC), summing to 1.9 h.", "HSE06 single point (24 atoms, 18 k-points, spin-polarised): 7.5 min on 16 vCPUs (AMD EPYC).", "HSE06 DFPT permittivity and Born charges with their ground state (24 atoms, 18 k-points, spin-polarised): 21 min on 32 vCPUs (AMD EPYC).", "Together these used 57 vCPU-hours."]}}